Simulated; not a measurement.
{"formula": "Nb5GaSi2", "space_group": "I4/mcm", "property": "plasma frequency and Fermi velocity", "method": {"name": "r²SCAN", "program": "The DFT code and BoltzTraP2 26.3.1", "known_error": "In our tests on 28 metals, its plasma frequencies missed the measured ones by 13% in the median and were mostly too high, most of all in the magnets Fe and FeSn, at 1.7 and 2.6 times the measured."}, "notes": ["BoltzTraP2 interpolated the bands from 560 irreducible k-points. The sums over the Fermi surface are at 300 K, without spin–orbit coupling. The plasma frequency is Drude's, unscreened. All electrons are taken to have one mean free path λ, which isn't calculated. Correlations that make electrons heavier are left out."], "caution": "The crystal's structure or ground state is in some doubt; see the notes after the results.", "values": {"plasma_frequency_eV": 2.62, "rms_fermi_velocity_1e5_m_per_s": 2.57, "resistivity_times_mean_free_path_1e-16_ohm_m2": 20.1, "lowest_plasma_frequency_eV": 2.52, "highest_plasma_frequency_eV": 2.83, "resistivity_times_mean_free_path_along_best_axis_1e-16_ohm_m2": 18.2, "resistivity_times_mean_free_path_along_worst_axis_1e-16_ohm_m2": 21.2}, "structure": {"cell": {"a": 10.116, "c": 5.092}, "sites": [["Nb", "4b", 0, 0.5, 0.25], ["Nb", "16k", 0.0774, 0.2237, 0], ["Ga", "4a", 0, 0, 0.25], ["Si", "8h", 0.1638, 0.6638, 0]], "relaxed_in": "r²SCAN", "starting_structure": "a guess, made by putting other elements into another crystal's structure, and relaxing or resizing it with learned potentials"}, "ground_state": {"method": "r²SCAN", "program": "dft", "energy_above_hull_meV_per_atom": 70, "magnetic_order": "none"}, "notes_on_the_results": {"notes": ["The plasma frequency is 2.52 eV in the ab plane and 2.83 along c, with a root mean square of 2.62. On their own k-mesh, these sums have 0.65 states per eV and atom at the Fermi level.", "The resistivity times λ is 21.2 × 10⁻¹⁶ Ω m² in the ab plane and 18.2 along c, with a harmonic mean of 20.1.", "The remaining notes are on the crystal's structure and ground state.", "The crystal lies 70 meV per atom above another structure of this formula, one from Alexandria in space group I4/mcm too but with its atoms arranged differently."]}, "run_times": {"this_property": ["r²SCAN single point with band energies, 7 runs (16 atoms, 160 k-points): from 16 s (bands at 110 k-points) to 40 s (bands at 320 k-points) on 16 vCPUs (Intel Xeon), summing to 3.3 min.", "BoltzTraP2, band interpolation and Boltzmann transport, 4 runs (16 atoms, 8 bands): from 3 s (110 irreducible k-points) to 4 s (560 irreducible k-points) on 4 vCPUs (AMD EPYC), summing to 14 s.", "Together these used 54 vCPU-minutes."]}}